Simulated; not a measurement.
{"formula": "Rb3Ag(SeO4)2", "space_group": "P-3m1", "property": "electric field gradients and quadrupole couplings", "method": {"name": "r²SCAN", "program": "dft", "known_error": "In our tests on 74 crystals, 83 quadrupole couplings of various elements lay typically 10% from the measured ones, and within 25% four times in five, though small ones can be far off."}, "notes": ["The gradients are for atoms at rest. Vzz is the tensor's principal value of largest size. A coupling is the size of eQVzz/h, for the isotope's tabulated quadrupole moment Q (Stone, IAEA, INDC(NDS)-0833, 2021). A site's number counts its element's sites in the structure's order.", "The remaining notes are on the crystal's structure and ground state.", "r²SCAN puts Cu's and Ag's filled d levels too high, so such a compound's gap is typically 0.8 to 1.5 eV too narrow, and can close."], "values": {"sites": {"Rb1": {"Vzz_1e21_V_per_m2": -3.45, "asymmetry": 0.0, "Vzz_axis": "along c", "isotope": "87Rb", "quadrupole_coupling_size_MHz": 11.1, "highest_NQR_line_MHz": 5.57}, "Rb2": {"Vzz_1e21_V_per_m2": 1.49, "asymmetry": 0.0, "Vzz_axis": "along c (towards a neighbouring O)", "isotope": "87Rb", "quadrupole_coupling_size_MHz": 4.8, "highest_NQR_line_MHz": 2.4}, "Ag": {"Vzz_1e21_V_per_m2": -0.62, "asymmetry": 0.0}, "Se": {"Vzz_1e21_V_per_m2": -3.17, "asymmetry": 0.0}, "O1": {"Vzz_1e21_V_per_m2": 17.4, "asymmetry": 0.0, "isotope": "17O", "quadrupole_coupling_size_MHz": 10.8, "highest_NQR_line_MHz": 3.23}, "O2": {"Vzz_1e21_V_per_m2": 17.6, "asymmetry": 0.01, "isotope": "17O", "quadrupole_coupling_size_MHz": 10.9, "highest_NQR_line_MHz": 3.27}}}, "structure": {"cell": {"a": 6.014, "c": 7.818}, "sites": [["Rb", "1a", 0, 0, 0], ["Rb", "2d", "1/3", "2/3", 0.3335], ["Ag", "1b", 0, 0, 0.5], ["Se", "2d", "1/3", "2/3", 0.7742], ["O", "2d", "1/3", "2/3", 0.9828], ["O", "6i", 0.1843, 0.8157, 0.6986]], "relaxed_in": "r²SCAN", "starting_structure": "a calculated one from the Alexandria database"}, "ground_state": {"method": "r²SCAN", "program": "dft", "energy_above_hull_meV_per_atom": 14, "magnetic_order": "none"}, "run_times": {"this_property": ["r²SCAN single point with electric field gradients (14 atoms, 144 k-points): 11 s on 4 vCPUs (Intel Xeon)."]}}